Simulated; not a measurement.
{"material": "amorphous La₅₇Ta₃₇Ba₆ oxide", "nominal_atomic_percent": {"Ba": 2.11, "La": 20.07, "O": 64.79, "Ta": 13.03}, "how_its_cells_were_made": "The learned potential PET-MAD-S 1.6 cooled 6 melts of about 100 atoms (starting temperature 4100 to 4500 K) at 91 to 98 K/ps, with its pressure corrected to DFT's, to 45% of their starting temperature, and then to 300 K in a few ps. VASP, in r²SCAN+rVV10 without spin, then relaxed each glass's atoms and volume at 0 K. Springs kept the hot anions from pairing. So fast a quench leaves more disorder than a real glass has, and the composition may really crystallise or unmix.", "cell": "Number 5 of 5. One cell's values scatter about the glass's.", "atoms_in_the_cell": {"Ba": 3, "La": 19, "O": 64, "Ta": 13}, "structure": {"method": "A learned potential's quench, last relaxed in r²SCAN+rVV10 by our DFT code.", "cubic_cell_side_angstrom": 11.462, "positions_angstrom": {"Ba": [[3.83, 9.3, 4.37], [8.42, 2.75, 2.79], [3.38, 1.7, 8.46]], "La": [[0.97, 8.26, 7.28], [8.28, 2.11, 10.47], [9.55, 6.4, 5.85], [6.11, 6.05, 4.25], [5.19, 7.47, 0.94], [3.66, 9.25, 9.69], [1.25, 6.87, 0.28], [2.22, 11.12, 0.81], [9.08, 1.97, 6.53], [0.57, 4.31, 8.01], [2.41, 5.37, 3.6], [4.39, 3.63, 1.11], [9.43, 5.6, 10.33], [6.59, 4.0, 7.44], [0.48, 3.34, 0.59], [7.85, 9.2, 10.79], [6.4, 7.88, 7.62], [0.39, 11.45, 5.23], [7.41, 10.05, 3.4]], "O": [[4.62, 5.58, 2.42], [6.89, 0.84, 6.64], [2.11, 11.08, 3.19], [5.48, 5.22, 11.01], [8.36, 5.96, 3.34], [0.86, 2.21, 9.51], [11.18, 6.33, 7.56], [9.5, 3.53, 0.28], [10.09, 7.99, 10.61], [10.32, 1.77, 4.48], [2.56, 2.08, 1.73], [1.23, 9.2, 4.82], [6.89, 0.75, 4.0], [0.86, 11.15, 10.2], [4.61, 2.64, 3.58], [8.69, 7.84, 7.97], [8.62, 0.33, 1.91], [1.4, 4.3, 5.66], [4.2, 5.06, 5.34], [1.26, 8.47, 9.81], [4.82, 10.89, 8.14], [1.67, 1.95, 4.48], [9.73, 11.23, 6.35], [2.19, 6.88, 5.59], [5.8, 8.33, 10.0], [9.69, 1.08, 8.82], [10.16, 4.09, 5.82], [7.34, 5.97, 6.35], [0.31, 9.4, 1.18], [5.0, 7.47, 5.82], [6.88, 11.43, 10.39], [3.37, 7.97, 7.77], [6.39, 10.03, 1.07], [8.57, 3.89, 8.82], [3.32, 6.77, 10.59], [2.12, 4.9, 1.25], [5.22, 5.76, 8.18], [4.87, 2.56, 6.62], [6.32, 1.98, 0.77], [10.47, 8.62, 6.06], [0.16, 4.06, 3.12], [5.94, 8.17, 3.13], [3.42, 9.08, 0.55], [7.04, 3.25, 5.12], [4.43, 0.24, 2.06], [11.38, 0.91, 1.3], [1.29, 11.14, 7.49], [8.99, 8.98, 1.86], [1.82, 7.55, 2.65], [2.77, 5.22, 8.09], [10.59, 9.88, 8.53], [0.05, 1.96, 6.98], [6.3, 2.03, 8.98], [4.13, 0.23, 10.81], [9.79, 10.65, 11.16], [10.71, 10.36, 3.38], [0.21, 5.06, 10.35], [7.83, 6.88, 0.58], [10.57, 7.47, 3.55], [3.45, 3.66, 10.27], [7.67, 10.17, 8.32], [10.48, 6.16, 1.14], [7.74, 9.12, 5.69], [4.19, 0.43, 4.88]], "Ta": [[5.68, 1.82, 5.06], [10.23, 10.97, 1.57], [0.09, 0.75, 8.6], [3.13, 1.26, 3.42], [3.61, 6.29, 6.63], [9.09, 9.52, 6.96], [9.11, 7.03, 1.99], [0.12, 3.27, 4.76], [6.45, 0.2, 8.38], [0.42, 8.72, 3.21], [5.6, 0.22, 0.54], [4.09, 5.33, 9.74], [11.17, 9.49, 10.25]]}}, "density": {"method": "The volume that VASP's r²SCAN+rVV10 gave after the learned potential's quench.", "known_error": "It was 4% from the measured density (root mean square) in 45 oxide glasses and dense films.", "g_per_cm3": 7.09}, "thermal_conductivity": {"method": "Calculated by the harmonic theory of Allen and Feldman, in r²SCAN+rVV10 without spin, by our plane-wave PAW DFT code. That relaxed the cell's atoms again at its volume, to 0.003 eV/Å, and found its force constants by perturbation theory, at 500 eV and Γ. They were interpolated to 4×4×4 wavevectors, with the long-ranged forces of the Born charges. A mode's diffusivity sums its couplings to the others by the heat flux, and we gave that sum's delta function a Gaussian's standard deviation of 0.92 meV, which is four spacings of the lower half of the modes. The modes have Bose–Einstein statistics, and the structure is frozen at every temperature. Anharmonicity, the long free paths of sound waves, any electrons' heat and a film's interfaces are left out.", "known_error": "It usually reads low, and it failed its check on films. For about 55 bulk oxide glasses at room temperature, it gave a median 0.8 of the measured value, and 0.65 to 1.1 for eight in ten. About a quarter of those were measured as diffusivities, which we multiplied by our own heat capacities. For 19 oxide and nitride films the median was 0.8 too, but that range was 0.5 to 1.6, and it predicted the changes between one laboratory's films no better than assuming none. In–Zn and In–Ga–Zn oxides read 0.45 to 0.75, and no oxide of Hf or Zr could be checked. Other temperatures are nearly unchecked, and the cold values can be much lower still, as Si₃N₄'s was at 100 K.", "at_300_k_w_per_m_k": 0.687, "along_x_y_and_z_at_300_k_w_per_m_k": [0.682, 0.684, 0.695], "by_temperature_w_per_m_k": {"100 K": 0.384, "150 K": 0.506, "200 K": 0.59, "250 K": 0.647, "300 K": 0.687, "400 K": 0.736, "500 K": 0.762, "600 K": 0.778}}, "dielectric_response": {"method": "Perturbation theory in r²SCAN+rVV10 by our DFT code, on a shifted 2×2×2 mesh, with the ions' part from the harmonic modes at Γ. One soft mode can dominate that part in a cell.", "known_error": "These weren't themselves checked against measurements. In 356 oxide cells both constants were a median 2% above those of a method in VASP, whose static constant erred by about 25% against measured oxides. That one was 1.6 to 1.8 times too high for five of nine films with much La or Zr, and only 0.4 to 0.6 of the four highest measured constants, those of Nb₂O₅, SrTa₂O₆, LaLuO₃ and a bismuth borate.", "electronic_dielectric_constant": 4.19, "static_dielectric_constant": 21.7, "mean_born_charges_e": {"Ba": 2.85, "La": 4.19, "O": -2.47, "Ta": 5.4}}, "notes_on_the_results": {"remarks": ["One melt gave no relaxation. The relaxation stalled."]}, "run_times": ["r²SCAN+rVV10 relaxation, perturbation theory with a field and Allen–Feldman sums in our DFT code (99 atoms): 668 s on 16 vCPUs (AMD EPYC)."]}